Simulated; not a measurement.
{"formula": "Ba2SrSnS4", "space_group": "Imma", "property": "phonon spectrum", "method": {"name": "harmonic phonons by finite displacements in r²SCAN+rVV10", "program": "Our DFT code for the forces and phonopy 4.13 for the dynamical matrices, with our own scripts for the force constants, their interpolation and the sums", "known_error": "In our tests of r²SCAN, 11 of 136 crystals with a measured structure had an imaginary mode, and in 7 crystals whose lowest mode was at 20i to 73i cm⁻¹, VASP's lay within 9 cm⁻¹ of it. Those tests had phonopy's usual interpolation, and not this one, which hasn't been tested against measurement. It's least sure for the softest sound waves, which it can make too stiff or too soft, above all in layers, chains or molecules."}, "notes": ["The force constants are from frozen waves at 5 distinct wavevectors, on a superlattice that is at least 17 Å across.", "The LO–TO splitting is from Born charges and ε∞ found by perturbation theory in our DFT code with r²SCAN.", "The optical frequencies at Γ are without the shift of the longitudinal modes.", "The zone's boundary is listed only where a wave doubles the cell.", "A negative frequency is an imaginary one.", "Wavevectors q are in the reciprocal axes of the conventional cell.", "The values leave out spin–orbit coupling.", "The remaining notes are on the crystal's structure and ground state.", "The gap in r²SCAN+rVV10 is typically 20 to 30% too narrow, by our tests."], "caution": "Some of these results are doubtful; see the notes after them.", "structure": {"cell": {"a": 8.696, "b": 8.728, "c": 12.313}, "sites": [["Ba", "4a", 0, 0, 0], ["Ba", "4c", 0.25, 0.25, 0.25], ["Sr", "4d", 0.25, 0.25, 0.75], ["Sn", "4b", 0, 0, 0.5], ["S", "8h", 0, 0.0099, 0.7441], ["S", "8i", 0.2388, 0.25, 0.505]], "relaxed_in": "r²SCAN+rVV10", "starting_structure": "a calculated one from the Alexandria database"}, "values": {"has_imaginary_modes": true, "most_imaginary_frequency_cm-1": -78, "most_imaginary_at": "q = (0, 0, 1)", "highest_frequency_cm-1": 266, "optical_frequencies_at_gamma_cm-1": [-76, -51, 25, 31, 57, 57, 63, 66, 67, 67, 70, 81, 90, 96, 101, 109, 111, 124, 125, 128, 129, 129, 136, 145, 152, 155, 156, 167, 169, 172, 173, 187, 188, 188, 189, 192, 192, 194, 198, 201, 203, 221, 227, 243, 244], "highest_longitudinal_frequency_at_gamma_cm-1": 266, "frequencies_at_zone_boundary_cm-1": {"q = (0, 0, 1)": [-78, -53, 40, 46, 48, 49, 54, 58, 72, 73, 73, 74, 79, 81, 84, 93, 97, 98, 106, 109, 117, 117, 126, 127, 132, 133, 136, 136, 139, 147, 168, 172, 186, 186, 188, 189, 190, 195, 195, 201, 201, 209, 214, 223, 224, 235, 236, 239], "q = (1/2, 0, 1/2)": [-37, -31, 35, 58, 58, 60, 60, 68, 76, 79, 81, 82, 83, 83, 88, 93, 101, 103, 111, 115, 116, 116, 120, 128, 128, 129, 133, 140, 166, 169, 169, 172, 173, 186, 189, 189, 191, 195, 198, 198, 201, 202, 202, 214, 225, 227, 255, 255], "q = (1/2, 1/2, 0)": [25, 25, 39, 39, 42, 42, 48, 48, 55, 55, 71, 71, 78, 78, 87, 87, 93, 93, 116, 116, 119, 119, 128, 128, 132, 132, 133, 133, 140, 140, 170, 170, 191, 191, 194, 194, 195, 195, 196, 196, 198, 198, 218, 218, 231, 231, 237, 237], "q = (0, 1/2, 1/2)": [31, 32, 34, 35, 60, 65, 67, 68, 70, 72, 79, 84, 86, 87, 89, 90, 106, 107, 108, 109, 114, 120, 120, 121, 121, 125, 134, 136, 168, 170, 170, 170, 183, 189, 190, 190, 191, 192, 192, 198, 199, 203, 210, 213, 224, 226, 254, 256]}, "dispersion_cm-1": {"(ζ, 0, 0)": {"ζ = 0": [-76, -51, 0, 0, 0, 25, 31, 57, 59, 63, 66, 67, 67, 70, 84, 90, 97, 101, 109, 111, 124, 125, 128, 129, 136, 144, 152, 155, 156, 162, 167, 169, 172, 173, 188, 188, 189, 192, 192, 194, 198, 201, 203, 221, 227, 243, 244, 265], "ζ = 1/2*": [-35, -33, 35, 41, 44, 61, 62, 67, 70, 70, 76, 77, 79, 79, 86, 93, 94, 108, 112, 113, 118, 124, 125, 128, 129, 137, 140, 142, 143, 157, 166, 169, 178, 187, 188, 191, 192, 196, 196, 196, 198, 200, 207, 220, 228, 231, 245, 257], "ζ = 1": [-78, -53, 40, 46, 48, 49, 54, 58, 72, 73, 73, 74, 79, 81, 84, 93, 97, 98, 106, 109, 117, 117, 126, 127, 132, 133, 136, 136, 139, 147, 168, 172, 186, 186, 188, 189, 190, 195, 195, 201, 201, 209, 214, 223, 224, 235, 236, 239]}, "(0, ζ, 0)": {"ζ = 0": [-76, 0, 0, 0, 17, 31, 45, 57, 57, 63, 67, 67, 67, 70, 81, 90, 96, 101, 109, 111, 125, 125, 129, 129, 136, 145, 152, 154, 156, 161, 167, 169, 172, 173, 187, 188, 189, 192, 192, 194, 198, 201, 203, 221, 227, 243, 244, 265], "ζ = 1/2*": [26, 38, 39, 39, 40, 49, 63, 63, 70, 72, 78, 79, 80, 80, 85, 96, 97, 100, 111, 112, 118, 120, 121, 123, 131, 135, 136, 138, 152, 157, 167, 169, 183, 187, 190, 191, 192, 193, 193, 196, 199, 204, 210, 219, 227, 229, 245, 255], "ζ = 1": [-78, -53, 40, 46, 48, 49, 54, 58, 72, 73, 73, 74, 79, 81, 84, 93, 97, 98, 106, 109, 117, 117, 126, 127, 132, 133, 136, 136, 139, 147, 168, 172, 186, 186, 188, 189, 190, 195, 195, 201, 201, 209, 214, 223, 224, 235, 236, 239]}, "(0, 0, ζ)": {"ζ = 0": [-76, -51, 0, 0, 0, 25, 55, 57, 63, 65, 66, 67, 67, 70, 81, 90, 96, 101, 109, 111, 124, 128, 129, 129, 132, 145, 148, 155, 156, 167, 169, 172, 173, 177, 187, 188, 188, 189, 192, 192, 194, 201, 203, 221, 227, 243, 244, 266], "ζ = 1/2*": [-74, -48, 28, 28, 54, 56, 57, 59, 65, 71, 72, 75, 79, 80, 88, 90, 98, 100, 111, 111, 121, 127, 127, 129, 134, 136, 139, 145, 149, 151, 169, 170, 174, 187, 188, 188, 190, 192, 192, 200, 202, 202, 203, 218, 227, 241, 242, 259], "ζ = 1": [-78, -53, 40, 46, 48, 49, 54, 58, 72, 73, 73, 74, 79, 81, 84, 93, 97, 98, 106, 109, 117, 117, 126, 127, 132, 133, 136, 136, 139, 147, 168, 172, 186, 186, 188, 189, 190, 195, 195, 201, 201, 209, 214, 223, 224, 235, 236, 239]}}, "density_of_states": {"bin_width_cm-1": 20, "percent_of_modes": [1, 4, 8, 12, 10, 8, 13, 5, 6, 17, 7, 4, 4, 0], "percent_imaginary": 2.8}, "mean_frequency_cm-1": null, "zero_point_energy_meV_per_atom": null, "vibrational_entropy_J_per_K_mol_atoms": null, "isochoric_heat_capacity_J_per_K_mol_atoms": null}, "ground_state": {"method": "r²SCAN+rVV10", "program": "our DFT code", "energy_above_hull_meV_per_atom": 79, "magnetic_order": "none"}, "notes_on_the_results": {"notes": ["For the interpolation, each force constant, apart from the dipoles' part, which is summed by Ewald's method, is shared among its pair's periodic images, with weights that fall as the seventh power of their distance, and the shares are then adjusted to meet Born and Huang's conditions of rotational invariance and zero stress. That leaves the modes at the superlattice's own wavevectors as they were calculated.", "There are imaginary modes at 3 of the 5 wavevectors that were calculated. The lowest calculated mode is 78i cm⁻¹ at the zone-boundary point q = (0, 0, 1). It has 51% of its kinetic energy on Sn, 37% on S and 12% on Ba. S moves furthest. So the crystal would distort at 0 K, unless zero-point motion prevents it. Heat can make such a structure stable, which harmonic phonons can't show.", "The sums over the modes don't count as values, since they need every mode to be real. With every imaginary mode, which is 2.8% of all, taken as a real one of the same size, the sums over the zone give a mean frequency of 133 cm⁻¹, a zero-point energy of 24.8 meV per atom, and at 298 K an entropy of 40.1 and a heat capacity of 23.9 J/(K·mol of atoms).", "The dispersion's lines are in the reciprocal axes of the conventional cell, and run from Γ up to the wave that doubles the primitive cell. A point with * is interpolated, which is least sure for the lowest branches, and can make a real mode imaginary, or an imaginary one real. At ζ = 0 the longitudinal modes have their shift for that direction."]}, "run_times": {"this_property": ["Our DFT code, r²SCAN+rVV10 single point (16 atoms, 4×4×4 k-mesh): 20 s on 4 vCPUs (AMD EPYC).", "Our DFT code, r²SCAN+rVV10 single point, 72 runs: from 9 s (16 atoms, 4×4×4 k-mesh) to 1.8 min (32 atoms, 32 k-points) on 16 vCPUs, summing to 34 min.", "Our DFT code, r²SCAN DFPT permittivity and Born charges with their ground state (16 atoms, 3×3×3 k-mesh, further k-points of its own for the field's response): 49 s on 16 vCPUs (AMD EPYC).", "phonopy, phonon spectrum and thermal properties from given force constants (16 atoms): 8 s on 4 vCPUs (Intel Xeon).", "phonopy, phonon spectrum and thermal properties from given force constants (16 atoms): 27 s on 1 vCPU (Intel Xeon).", "phonopy, phonon density of states from given force constants (16 atoms): 7 s on 1 vCPU (Intel Xeon).", "phonopy, phonon dispersion from given force constants (16 atoms): 1 s on 1 vCPU (Intel Xeon).", "Together these used 9.2 vCPU-hours."]}}